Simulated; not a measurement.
{"formula": "TbCuS2", "space_group": "P2_1/c", "property": "electric field gradients and quadrupole couplings", "method": {"name": "r²SCAN", "program": "our DFT code", "known_error": "In our tests on 74 crystals, 83 quadrupole couplings of various elements lay typically 10% from the measured ones, and within 25% four times in five, though small ones can be far off."}, "notes": ["The gradients are for atoms at rest. Vzz is the tensor's principal value of largest size. A coupling is the size of eQVzz/h, for the isotope's tabulated quadrupole moment Q (Stone, IAEA, INDC(NDS)-0833, 2021). A site's number counts its element's sites in the structure's order.", "Any hyperfine field from the 4f moments of Tb is left out.", "The remaining notes are on the crystal's structure and ground state.", "Tb is calculated as trivalent, with its 4f electrons held in the core, so their moment and levels are left out. Its PAW file is pslibrary's, regenerated with an added f projector that was set by agreement with VASP.", "r²SCAN puts Cu's and Ag's filled d levels too high, so such a compound's gap is typically 0.6 to 1.1 eV too narrow, and can close."], "caution": "The crystal's structure or ground state is in some doubt; see the notes after the results.", "values": {"sites": {"Tb": {"Vzz_1e21_V_per_m2": null}, "Cu": {"Vzz_1e21_V_per_m2": 1.29, "asymmetry": 0.65, "Vzz_axis": "at 52° to its shortest bond (to S)", "isotope": "63Cu", "quadrupole_coupling_size_MHz": 6.87, "highest_NQR_line_MHz": 3.67}, "S1": {"Vzz_1e21_V_per_m2": 4.6, "asymmetry": 0.77, "isotope": "33S", "quadrupole_coupling_size_MHz": 7.73, "highest_NQR_line_MHz": 4.23}, "S2": {"Vzz_1e21_V_per_m2": 7.74, "asymmetry": 0.23, "isotope": "33S", "quadrupole_coupling_size_MHz": 13.0, "highest_NQR_line_MHz": 6.55}}}, "structure": {"cell": {"a": 6.382, "b": 7.006, "c": 6.731, "beta": 97.46}, "sites": [["Tb", "4e", 0.1932, 0.0492, 0.3019], ["Cu", "4e", 0.4174, 0.6574, 0.4459], ["S", "4e", 0.0762, 0.7266, 0.4975], ["S", "4e", 0.4108, 0.115, 0.7198]], "relaxed_in": "r²SCAN", "starting_structure": "a measured one from the Crystallography Open Database"}, "ground_state": {"method": "r²SCAN", "program": "our DFT code", "energy_above_hull_meV_per_atom": 0, "magnetic_order_without_4f_moments": "none"}, "notes_on_the_results": {"notes": ["In 10²¹ V/m², Vzz comes out as −9.94 (asymmetry 0.40) at Tb. That isn't given as a value, since the 4f electrons are frozen as a round shell, which leaves out their own gradient.", "By Löwdin's projections, Cu's d orbitals hold 9.78 electrons, and dxy + dx²−y² − (dxz + dyz)/2 − dz² is −0.02, with z along the axis of Vzz. These counts move charge from anions to cations, so they compare only between sites with like neighbours, and to about 0.03 electron. A positive imbalance makes Vzz more positive, but uneven p orbitals, which aren't counted, often outweigh it.", "The remaining notes are on the crystal's structure and ground state.", "Learned potentials relaxed some other structures of this formula and put them higher, and DFT didn't calculate them, so one may still be lower."]}, "run_times": {"this_property": ["Our DFT code, r²SCAN single point with electric field gradients (16 atoms, 126 k-points): 11 s on 16 vCPUs (AMD EPYC).", "Our DFT code, r²SCAN single point (16 atoms, 126 k-points): 14 s on 16 vCPUs (AMD EPYC).", "Together these used 6.7 vCPU-minutes."]}}